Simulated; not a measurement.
{"material": "amorphous SiO₂/largely crystalline HfO₂ with an oxide layer of 75% Sn and 25% Y", "family": "dipole layers between amorphous silica and largely crystalline hafnia", "design": {"dopant": "Sn", "codopant": "Y", "share": 25}, "added_cations_1e14_per_cm2": {"Sn": 5.44, "Y": 1.81}, "method": "Learned potentials made this structure. NEP89 quenched the two films, and PET-MAD relaxed them, and then, with every mass set to 25 u, melted the middle of the stack at 5000 K, held it at 3200 K for 4.5 ps, cooled it to 1400 K in 9 ps and then to 100 K, and relaxed it. r²SCAN at 500 eV (PAW, Γ point, dipole correction) then relaxed it for up to 12 steps, towards 0.12 eV/Å. Atoms tagged 0 stayed where the potentials put them, and those tagged 2 moved as one body. The undoped stacks' and crystalline oxides' values were calculated beforehand in the DFT code, with the same PAW files. A threshold shift is the vacuum step of a blank, which is the same stack with a layer of HfO₂, less this stack's.", "check_against_measurements": "This method missed its check: for six elements, differences between mean shifts were 0.32 V off, where 0.25 was allowed and predicting no change gives 0.44. That supports a large change's direction, and not its size. The other quantities are unchecked. No measured shift was compared for Sn. Measured with Y alone, in other stacks: −0.14 V for 0.1 nm of its oxide, and −0.22 V for 0.7 nm (Zheng et al., IEEE Transactions on Electron Devices, 2022).", "limits": "There is no silicon channel, gate metal or fixed charge, and the layer was put at the interface by hand. The potentials have no explicit long-range electrostatics. PET-MAD's energies favour large dipoles more than r²SCAN's do, so it probably exaggerates differences between layers. The slab's free faces can set its gap. The melt's height is fixed by an assumed volume for each oxide, which the added thickness mostly repeats.", "note": "This is one small glass. Its step scatters from glass to glass by 0.6 to 1.2 V, depending on the layer, so only the mean of many is a prediction. A state's shares are as the DFT code divides it among the atoms, and another division would give other shares.", "zero_of_the_shifts": "The blank only adds HfO₂ to HfO₂, which should shift nothing, yet its vacuum step lies 0.26 ± 0.05 V from that of the stack with no layer, for an unknown cause. So the zero of these shifts is unsure by about that much, and those from the blank were mostly more negative than the measured ones. This layer's mean shift is negative from the blank and positive from the stack with no layer, so the calculation doesn't show which way it moves a threshold.", "threshold_shift_of_all_cells_V": {"mean": -0.056, "standard_error": 0.067, "cells": 123, "mean_from_the_stack_with_no_layer": 0.187}, "r2SCAN": {"vacuum_step_hafnia_less_silica_eV": -0.959, "slab_gap_eV": 2.666, "highest_filled_state_shares": {"Si": 0.0, "O": 0.95, "Hf": 0.05, "Y": 0.0, "Sn": 0.0}, "lowest_empty_state_shares": {"Si": 0.03, "O": 0.58, "Hf": 0.04, "Y": 0.02, "Sn": 0.33}, "threshold_shift_V": -0.642, "largest_force_left_eV_per_angstrom": 0.112, "dopants": {"Sn": {"effective_coordination_number": 4.54, "oxygen_bond_angstrom": 2.0, "share_of_its_oxygens_on_Si": 0.25, "share_of_its_oxygens_on_Hf": 0.62}, "Y": {"effective_coordination_number": 4.97, "oxygen_bond_angstrom": 2.236, "share_of_its_oxygens_on_Si": 0.5, "share_of_its_oxygens_on_Hf": 0.4}}, "Si_O_Si_bridges": 43, "oxygens_on_one_Si": 10, "O_O_bonds": 0}, "structure_from_the_learned_potentials": {"cell_angstrom": [10.5, 10.5, 29.0], "elements": "Si Si Si Si O Si O O O O O O O O Si O Si O O O O Si Si O Si O Si Si O Si O Si O O Si O O Si Si O Si O O O Si O Si O O O O O O O O Si O O O Si O O O O O O Si O O O Si O O O O Hf Hf Hf O O Hf O Hf O Hf O O Hf O O Hf Hf O O Hf Hf O O Hf Hf O O O O Hf O O Hf O Hf O O Hf O O O O O O O Hf O O O O Hf Hf O O O O O Hf Hf O O O O O O O O Hf Hf O Y Sn O O O O Sn O O O Sn Sn O Y O O Sn O O O O Sn", "tags": "10110101010010101001100110010000001010010001110011011111001011010101111012222222211112211112212111111122111221212121221211121121221112221212222211111111111111111111111", "positions_angstrom": [[7.066, 2.653, 10.748], [0.029, 0.477, 6.092], [3.843, 8.664, 13.829], [1.476, 1.026, 9.795], [0.359, 4.674, 5.452], [0.691, 2.938, 12.012], [9.82, 3.483, 7.474], [7.054, 1.055, 11.237], [0.684, 6.24, 7.662], [2.972, 8.548, 9.762], [0.181, 1.954, 5.44], [3.672, 9.9, 7.744], [9.894, 7.42, 10.225], [10.15, 7.222, 5.463], [4.657, 3.909, 9.353], [7.643, 7.976, 5.541], [10.297, 6.227, 9.103], [6.54, 6.491, 7.339], [8.519, 3.264, 5.172], [5.118, 10.286, 9.882], [1.426, 8.637, 11.912], [5.299, 6.483, 8.351], [2.772, 0.63, 7.142], [1.192, 1.946, 13.196], [8.241, 10.339, 11.11], [7.267, 3.893, 7.394], [9.726, 9.904, 8.612], [2.173, 5.066, 10.817], [4.418, 3.445, 7.843], [9.18, 8.419, 5.968], [9.658, 9.838, 5.292], [4.358, 3.107, 6.272], [4.987, 6.878, 5.26], [2.139, 1.494, 8.37], [8.474, 4.554, 12.604], [1.559, 10.446, 6.3], [3.96, 8.824, 12.17], [0.732, 6.16, 6.032], [6.57, 6.749, 5.751], [5.313, 7.98, 8.914], [3.713, 6.039, 5.923], [9.44, 8.628, 7.587], [3.912, 6.239, 7.527], [5.501, 2.769, 10.193], [4.265, 9.186, 9.052], [1.838, 4.124, 12.102], [8.556, 4.02, 8.349], [9.779, 0.637, 7.536], [4.47, 1.745, 12.962], [9.689, 7.939, 18.853], [2.232, 6.563, 5.53], [0.673, 2.257, 10.512], [5.483, 5.307, 9.441], [9.473, 0.431, 11.904], [8.166, 3.063, 9.62], [9.128, 7.583, 11.746], [7.074, 5.351, 5.101], [8.817, 5.601, 8.672], [9.79, 3.684, 12.251], [9.993, 3.36, 5.863], [0.791, 5.288, 10.002], [2.564, 0.63, 10.93], [3.708, 4.437, 5.575], [0.579, 10.174, 9.485], [3.584, 1.677, 6.184], [8.532, 6.081, 12.014], [7.146, 3.866, 5.769], [3.211, 4.142, 9.99], [2.864, 6.447, 11.278], [8.432, 10.171, 9.511], [2.722, 8.072, 11.275], [5.812, 2.971, 5.539], [5.802, 1.012, 18.235], [0.698, 6.594, 23.846], [7.701, 6.593, 23.839], [4.201, 10.474, 22.369], [5.95, 2.639, 23.469], [7.7, 10.476, 22.37], [5.95, 4.11, 22.077], [9.452, 6.638, 21.884], [9.449, 2.638, 23.476], [7.31, 9.112, 17.676], [0.562, 4.675, 16.391], [9.85, 10.322, 14.973], [6.496, 9.351, 15.886], [5.952, 6.637, 21.884], [9.451, 4.11, 22.085], [5.765, 2.317, 16.556], [4.748, 9.265, 17.05], [3.806, 5.296, 20.125], [9.409, 1.4, 19.773], [7.701, 5.224, 22.366], [7.696, 3.786, 23.897], [2.683, 9.795, 14.363], [0.701, 5.226, 22.372], [9.129, 1.392, 16.155], [5.736, 3.53, 18.285], [8.313, 4.582, 14.202], [0.671, 9.131, 18.458], [2.186, 4.136, 19.624], [0.739, 5.344, 20.325], [5.232, 9.243, 14.343], [2.447, 1.39, 21.887], [2.449, 9.362, 22.085], [6.188, 9.63, 19.118], [9.961, 6.284, 15.656], [4.362, 0.264, 20.219], [0.698, 10.476, 22.372], [5.952, 1.387, 21.886], [3.809, 6.946, 18.972], [2.446, 6.641, 21.888], [9.664, 4.844, 18.118], [4.2, 5.225, 22.368], [1.887, 4.761, 17.845], [4.202, 6.591, 23.842], [9.884, 8.075, 13.144], [9.449, 9.361, 22.08], [4.201, 3.784, 23.895], [7.968, 8.04, 15.229], [5.951, 9.359, 22.08], [5.635, 2.147, 19.821], [7.731, 0.076, 20.212], [7.808, 5.373, 20.1], [0.7, 1.344, 23.847], [3.883, 1.393, 15.998], [9.564, 6.202, 19.691], [2.45, 2.638, 23.472], [1.03, 8.779, 16.459], [7.699, 9.035, 23.897], [0.697, 9.036, 23.898], [10.5, 2.826, 15.969], [0.621, 10.439, 20.18], [2.441, 1.005, 19.781], [2.449, 7.889, 23.473], [4.201, 9.033, 23.896], [0.7, 3.787, 23.899], [5.273, 8.007, 19.596], [7.7, 1.344, 23.846], [3.631, 2.642, 19.637], [4.199, 1.342, 23.841], [2.45, 4.111, 22.083], [9.45, 1.39, 21.89], [5.951, 7.887, 23.469], [9.449, 7.888, 23.47], [4.083, 6.39, 17.169], [0.635, 10.269, 12.989], [9.983, 8.254, 15.195], [9.638, 0.635, 17.911], [7.235, 3.713, 11.947], [2.15, 0.2, 17.971], [2.159, 8.048, 19.022], [7.625, 6.02, 15.353], [7.783, 2.9, 16.732], [7.853, 2.662, 19.635], [2.283, 4.657, 15.172], [7.672, 4.269, 18.312], [4.111, 5.69, 15.368], [0.897, 2.456, 19.693], [3.099, 2.668, 14.356], [3.295, 7.246, 14.315], [7.179, 5.825, 17.218], [3.09, 10.071, 16.344], [4.879, 3.725, 15.389], [7.048, 0.764, 15.694], [7.981, 8.769, 11.569], [5.835, 6.322, 14.608], [4.488, 0.643, 11.457]]}, "structure_after_r2SCAN": {"cell_angstrom": [10.5, 10.5, 29.0], "elements": "Si Si Si Si O Si O O O O O O O O Si O Si O O O O Si Si O Si O Si Si O Si O Si O O Si O O Si Si O Si O O O Si O Si O O O O O O O O Si O O O Si O O O O O O Si O O O Si O O O O Hf Hf Hf O O Hf O Hf O Hf O O Hf O O Hf Hf O O Hf Hf O O Hf Hf O O O O Hf O O Hf O Hf O O Hf O O O O O O O Hf O O O O Hf Hf O O O O O Hf Hf O O O O O O O O Hf Hf O Y Sn O O O O Sn O O O Sn Sn O Y O O Sn O O O O Sn", "tags": "10110101010010101001100110010000001010010001110011011111001011010101111012222222211112211112212111111122111221212121221211121121221112221212222211111111111111111111111", "positions_angstrom": [[7.035, 2.602, 10.704], [0.029, 0.477, 6.092], [3.725, 8.515, 13.766], [1.45, 1.014, 9.778], [0.359, 4.674, 5.452], [0.616, 2.88, 11.986], [9.82, 3.483, 7.474], [7.038, 1.012, 11.198], [0.684, 6.24, 7.662], [2.929, 8.477, 9.693], [0.181, 1.954, 5.44], [3.672, 9.9, 7.744], [9.875, 7.377, 10.211], [10.15, 7.222, 5.463], [4.647, 3.898, 9.353], [7.643, 7.976, 5.541], [10.297, 6.201, 9.091], [6.54, 6.491, 7.339], [8.519, 3.264, 5.172], [5.058, 10.246, 9.926], [1.323, 8.6, 11.796], [5.299, 6.483, 8.351], [2.772, 0.63, 7.142], [1.094, 1.86, 13.152], [8.201, 10.285, 11.081], [7.267, 3.893, 7.394], [9.726, 9.904, 8.612], [2.127, 4.993, 10.8], [4.418, 3.445, 7.843], [9.18, 8.419, 5.968], [9.658, 9.838, 5.292], [4.358, 3.107, 6.272], [4.987, 6.878, 5.26], [2.139, 1.494, 8.37], [8.394, 4.493, 12.572], [1.559, 10.446, 6.3], [3.846, 8.735, 12.116], [0.732, 6.16, 6.032], [6.57, 6.749, 5.751], [5.313, 7.98, 8.914], [3.713, 6.039, 5.923], [9.44, 8.628, 7.587], [3.912, 6.239, 7.527], [5.485, 2.738, 10.153], [4.234, 9.157, 9.048], [1.773, 4.054, 12.079], [8.556, 4.02, 8.349], [9.779, 0.637, 7.536], [4.403, 1.654, 13.003], [9.513, 7.66, 18.754], [2.232, 6.563, 5.53], [0.617, 2.227, 10.478], [5.463, 5.304, 9.444], [9.433, 0.363, 11.877], [8.161, 3.048, 9.609], [9.07, 7.505, 11.699], [7.074, 5.351, 5.101], [8.817, 5.601, 8.672], [9.722, 3.631, 12.235], [9.993, 3.36, 5.863], [0.755, 5.217, 9.97], [2.517, 0.605, 10.919], [3.708, 4.437, 5.575], [0.576, 10.153, 9.47], [3.584, 1.677, 6.184], [8.456, 6.01, 11.959], [7.146, 3.866, 5.769], [3.198, 4.094, 9.998], [2.788, 6.392, 11.243], [8.415, 10.14, 9.487], [2.626, 8.008, 11.198], [5.812, 2.971, 5.539], [5.62, 0.767, 18.152], [0.475, 6.268, 23.759], [7.478, 6.267, 23.752], [3.978, 10.149, 22.281], [5.727, 2.313, 23.382], [7.478, 10.15, 22.283], [5.728, 3.784, 21.989], [9.23, 6.312, 21.796], [9.227, 2.313, 23.388], [7.116, 8.841, 17.585], [0.384, 4.485, 16.335], [9.719, 10.163, 14.908], [6.356, 9.158, 15.792], [5.729, 6.311, 21.796], [9.228, 3.784, 21.997], [5.596, 2.108, 16.499], [4.594, 9.07, 16.946], [3.603, 4.97, 20.06], [9.196, 1.114, 19.698], [7.478, 4.898, 22.278], [7.474, 3.461, 23.809], [2.557, 9.624, 14.312], [0.478, 4.9, 22.284], [8.967, 1.215, 16.078], [5.548, 3.279, 18.237], [8.191, 4.496, 14.16], [0.473, 8.869, 18.366], [1.975, 3.824, 19.559], [0.518, 5.038, 20.235], [5.114, 9.128, 14.234], [2.224, 1.064, 21.799], [2.226, 9.037, 21.998], [5.959, 9.351, 19.006], [9.797, 6.134, 15.637], [4.146, -0.049, 20.119], [0.476, 10.151, 22.284], [5.729, 1.061, 21.798], [3.572, 6.659, 18.975], [2.224, 6.315, 21.8], [9.476, 4.609, 18.027], [3.978, 4.899, 22.28], [1.707, 4.463, 17.783], [3.979, 6.266, 23.754], [9.854, 7.949, 13.09], [9.227, 9.035, 21.992], [3.978, 3.458, 23.807], [7.842, 7.883, 15.121], [5.728, 9.033, 21.992], [5.432, 1.864, 19.754], [7.503, -0.224, 20.117], [7.617, 5.087, 20.037], [0.477, 1.018, 23.759], [3.702, 1.218, 15.958], [9.365, 5.94, 19.624], [2.227, 2.312, 23.384], [0.871, 8.558, 16.362], [7.476, 8.709, 23.809], [0.474, 8.71, 23.81], [10.354, 2.64, 15.878], [0.405, 10.134, 20.085], [2.24, 0.708, 19.713], [2.226, 7.563, 23.386], [3.978, 8.708, 23.808], [0.478, 3.461, 23.812], [5.065, 7.717, 19.5], [7.478, 1.018, 23.758], [3.425, 2.334, 19.542], [3.977, 1.016, 23.753], [2.228, 3.785, 21.995], [9.227, 1.064, 21.802], [5.728, 7.561, 23.382], [9.226, 7.562, 23.382], [3.832, 6.22, 17.143], [0.56, 10.169, 12.984], [9.843, 8.088, 15.115], [9.434, 0.414, 17.81], [7.167, 3.648, 11.917], [1.94, -0.035, 17.875], [1.942, 7.803, 18.97], [7.507, 5.87, 15.383], [7.611, 2.704, 16.666], [7.657, 2.383, 19.562], [2.123, 4.523, 15.121], [7.481, 4.018, 18.268], [3.962, 5.535, 15.349], [0.683, 2.154, 19.632], [2.932, 2.548, 14.356], [3.205, 7.085, 14.234], [7.007, 5.615, 17.221], [2.943, 9.889, 16.288], [4.716, 3.575, 15.366], [6.898, 0.568, 15.628], [7.938, 8.71, 11.531], [5.704, 6.22, 14.685], [4.398, 0.53, 11.52]]}, "run_times": ["melt and quench of 2 cells with the learned potential PET-MAD, 64 runs (167 atoms): 2,192 to 5,399 s each on 4 vCPUs (AMD EPYC, Intel Xeon).", "r²SCAN relaxation, 127 runs (167 atoms): 117 to 1,279 s each on 16 vCPUs (AMD EPYC, Intel Xeon).", "HSE06 single point, 4 runs (167 atoms): 496 to 995 s each on 16 vCPUs (AMD EPYC, Intel Xeon)."]}